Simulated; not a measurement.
{"material": "amorphous SiO₂/largely crystalline HfO₂ with an oxide layer of 50% Nb and 50% Sc, at 10.9×10¹⁴ cations/cm²", "family": "thinner and thicker dipole layers between amorphous silica and largely crystalline hafnia", "design": {"dopant": "Nb", "codopant": "Sc", "share": 50, "cations": 12}, "added_cations_1e14_per_cm2": {"Nb": 5.44, "Sc": 5.44}, "method": "Learned potentials made this structure. NEP89 quenched the two films, and PET-MAD relaxed them, and then, with every mass set to 25 u, melted the middle of the stack at 5000 K, held it at 3200 K for 4.5 ps, cooled it to 1400 K in 9 ps and then to 100 K, and relaxed it. r²SCAN at 500 eV (PAW, Γ point, dipole correction) then relaxed it for up to 12 steps, towards 0.12 eV/Å. Atoms tagged 0 stayed where the potentials put them, and those tagged 2 moved as one body. The undoped stacks' and crystalline oxides' values were calculated beforehand in the DFT code, with the same PAW files. A threshold shift is the vacuum step of a blank, which is the same stack with a layer of HfO₂, less this stack's. The blank's layer has as many cations as this one. What HSE06 adds to the blank is taken from a blank with eight. No cell was tested for whether bonds still join the silica to the hafnia.", "check_against_measurements": "At this dose the method failed its check. With La, Al and Y, mean shifts from the blank were 0.37 V off, where predicting no shift gives 0.29, though the three came out in the measured order. From the stack with no layer, which wasn't the check's zero, they were 0.20 V off. The measured values were interpolated or scaled from other doses, and the other elements and quantities are unchecked at this one. No measured shift was compared for Nb. Measured with Sc alone, in other stacks: −0.05 V for a whole film of its oxide, with fixed charge taken out (Adachi et al., ECS Transactions 11(4), 157, 2007).", "limits": "There is no silicon channel, gate metal or fixed charge, and the layer was put at the interface by hand. The potentials have no explicit long-range electrostatics. PET-MAD's energies favour large dipoles more than r²SCAN's do, so it probably exaggerates differences between layers. The slab's free faces can set its gap. The melt's height is fixed by an assumed volume for each oxide, which the added thickness mostly repeats.", "note": "This is one small glass. Its step scatters from glass to glass by 0.6 to 1.2 V, depending on the layer, so only the mean of many is a prediction. A state's shares are as the DFT code divides it among the atoms, and another division would give other shares.", "zero_of_the_shifts": "The blank only adds HfO₂ to HfO₂, which should shift nothing, yet its vacuum step lies 0.41 ± 0.05 V from that of the stack with no layer, for an unknown cause. So the zero of these shifts is unsure by about that much, and those from the blank were mostly more negative than the measured ones. This layer's mean shift is negative from the blank and positive from the stack with no layer, so the calculation doesn't show which way it moves a threshold.", "threshold_shift_of_all_cells_V": {"mean": -0.199, "standard_error": 0.065, "cells": 128, "mean_from_the_stack_with_no_layer": 0.211}, "r2SCAN": {"vacuum_step_hafnia_less_silica_eV": -2.259, "slab_gap_eV": 2.286, "highest_filled_state_shares": {"O": 0.95, "Si": 0.03, "Hf": 0.0, "Nb": 0.0, "Sc": 0.02}, "lowest_empty_state_shares": {"O": 0.29, "Si": 0.0, "Hf": 0.04, "Nb": 0.66, "Sc": 0.01}, "threshold_shift_V": 0.4, "largest_force_left_eV_per_angstrom": 0.074, "dopants": {"Nb": {"effective_coordination_number": 4.77, "oxygen_bond_angstrom": 1.947, "share_of_its_oxygens_on_Si": 0.07, "share_of_its_oxygens_on_Hf": 0.59}, "Sc": {"effective_coordination_number": 5.32, "oxygen_bond_angstrom": 2.095, "share_of_its_oxygens_on_Si": 0.2, "share_of_its_oxygens_on_Hf": 0.52}}, "Si_O_Si_bridges": 43, "oxygens_on_one_Si": 9, "O_O_bonds": 0}, "structure_from_the_learned_potentials": {"cell_angstrom": [10.5, 10.5, 30.0], "elements": "O Si O O O O Si O O O Si O O Si O O Si Si Si O O Si O O O Si Si O Si O O O Si O O Si Si O O Si O Si O Si O O O O Si Si O O Si O O Si O O Si O O O O O O O Si O O O Si O O O Hf O O O O O Hf O O Hf O O Hf O O O Hf O O O Hf O O O Hf O Hf O O O O O O O O O O O Hf O O Hf Hf Hf O O Hf O O Hf Hf Hf Hf Hf Hf Hf O O O Hf Hf Hf O O O O O O Hf O O O O O Nb Nb Sc O O O O O Nb Sc O O O O Sc O O O O O O Nb O Nb Nb O O O O Sc Sc Sc", "tags": "010010001011001101110100101100110100100110001000000100100001011101101111112212221112112212212112212111222112122222112122222121222111111121111212111111111111111111111111111111111111", "positions_angstrom": [[7.891, 5.193, 6.14], [9.426, 1.714, 10.118], [6.822, 0.282, 7.87], [1.609, 0.13, 7.82], [2.834, 10.021, 11.093], [0.536, 1.276, 5.699], [8.693, 3.921, 6.804], [8.406, 7.182, 7.841], [1.514, 7.587, 14.473], [0.491, 7.145, 7.734], [9.028, 4.567, 9.916], [7.857, 1.741, 9.674], [2.058, 3.404, 5.19], [9.74, 7.282, 8.78], [7.547, 4.676, 10.545], [7.006, 8.869, 9.723], [4.563, 2.6, 8.078], [1.713, 8.88, 13.495], [3.547, 4.84, 11.676], [5.18, 4.913, 11.662], [5.439, 8.671, 7.573], [9.821, 9.345, 11.29], [3.94, 5.146, 5.051], [1.858, 6.798, 5.46], [3.114, 5.354, 10.132], [4.308, 0.776, 5.75], [6.246, 5.583, 10.673], [0.537, 8.921, 12.318], [6.03, 9.64, 8.724], [7.02, 7.79, 5.667], [5.808, 9.656, 14.165], [3.331, 3.296, 12.229], [7.302, 1.797, 8.136], [9.895, 8.576, 9.815], [4.41, 7.724, 5.305], [0.564, 7.515, 6.137], [6.957, 8.471, 11.278], [9.622, 7.086, 5.509], [4.414, 2.258, 5.001], [3.965, 9.191, 10.44], [4.39, 0.868, 12.81], [1.221, 1.483, 8.622], [6.127, 2.892, 8.176], [3.434, 6.524, 5.787], [2.97, 5.749, 12.89], [3.928, 3.719, 7.124], [5.436, 10.142, 5.392], [4.317, 1.161, 7.342], [8.194, 6.815, 6.261], [3.628, 3.622, 5.535], [8.135, 2.38, 6.852], [9.338, 8.213, 16.705], [0.884, 2.815, 6.119], [3.536, 6.479, 7.397], [10.086, 1.392, 8.682], [1.424, 10.497, 6.198], [8.848, 4.271, 8.365], [2.868, 0.084, 5.462], [5.616, 8.594, 5.956], [9.759, 6.03, 9.878], [0.703, 9.109, 5.88], [6.761, 6.912, 11.455], [1.579, 1.698, 10.139], [4.8, 10.248, 9.546], [10.112, 3.799, 6.031], [4.042, 2.559, 9.569], [3.912, 6.317, 9.024], [1.507, 2.741, 7.635], [5.496, 5.935, 9.25], [9.728, 0.474, 11.138], [4.632, 9.787, 13.077], [3.729, 7.799, 9.726], [4.631, 1.333, 15.592], [6.276, 6.262, 21.172], [9.889, 0.742, 23.469], [8.141, 10.126, 23.182], [6.283, 3.482, 16.959], [6.389, 9.804, 24.994], [8.14, 7.402, 22.99], [8.136, 2.153, 22.983], [9.842, 5.03, 19.54], [4.058, 9.338, 16.259], [4.135, 6.37, 19.183], [4.638, 8.657, 24.572], [9.833, 1.037, 21.353], [2.948, 3.885, 17.71], [1.138, 8.658, 24.575], [1.137, 4.88, 23.185], [6.545, 8.576, 16.81], [4.638, 10.127, 23.18], [8.138, 3.404, 24.569], [3.378, 8.759, 13.228], [8.139, 4.878, 23.183], [6.482, 3.598, 21.126], [0.745, 7.574, 17.385], [2.889, 2.111, 24.939], [2.893, 7.362, 24.947], [4.772, 6.506, 15.504], [6.388, 5.991, 23.474], [1.3, 6.13, 19.279], [1.026, 2.292, 20.831], [2.877, 1.098, 21.348], [4.636, 4.879, 23.184], [6.385, 7.363, 24.942], [6.387, 2.112, 24.937], [8.106, 9.153, 19.356], [9.875, 8.759, 21.234], [4.634, 7.404, 22.987], [2.863, 6.277, 21.367], [4.636, 2.153, 22.983], [9.885, 2.11, 24.942], [1.138, 10.128, 23.182], [2.888, 0.742, 23.468], [1.135, 7.406, 22.993], [8.096, 3.898, 19.173], [8.055, 7.816, 20.882], [8.14, 8.656, 24.573], [4.608, 7.596, 17.334], [2.887, 9.804, 24.995], [1.135, 2.155, 22.985], [4.637, 3.404, 24.569], [9.89, 9.803, 24.998], [9.886, 7.361, 24.951], [1.102, 7.556, 20.883], [9.888, 5.994, 23.477], [6.43, 5.062, 19.548], [1.136, 3.406, 24.571], [6.39, 0.74, 23.467], [2.887, 5.994, 23.476], [8.162, 2.413, 20.852], [1.097, 0.789, 19.504], [9.895, 3.547, 21.014], [8.146, 6.47, 19.299], [2.791, 6.01, 14.871], [4.487, 7.659, 20.829], [4.749, 2.532, 20.975], [6.387, 4.552, 24.997], [1.757, 10.312, 14.288], [6.479, 1.058, 21.299], [9.921, 6.209, 21.224], [1.302, 4.824, 15.67], [9.887, 4.551, 24.999], [2.98, 10.458, 19.618], [2.886, 4.552, 24.999], [1.349, 9.474, 16.802], [6.232, 8.78, 21.041], [2.78, 3.574, 20.766], [1.76, 1.974, 15.912], [5.92, 4.807, 15.607], [8.11, 6.935, 17.188], [4.575, 2.219, 17.57], [9.734, 2.897, 16.864], [8.296, 1.237, 19.181], [0.696, 8.579, 19.095], [8.329, 8.959, 11.954], [7.701, 0.751, 15.754], [1.028, 3.38, 16.809], [3.268, 1.59, 11.037], [3.05, 0.872, 17.772], [5.361, 9.07, 11.685], [2.645, 6.973, 16.927], [6.124, 0.81, 17.691], [4.554, 2.664, 13.928], [9.734, 3.269, 10.626], [6.298, 3.753, 14.184], [0.867, 3.655, 18.956], [2.767, 8.831, 20.906], [7.64, 5.913, 15.705], [4.542, 8.964, 19.036], [2.563, 0.056, 16.048], [9.834, 5.939, 17.584], [2.841, 4.83, 19.32], [6.164, 10.297, 15.964], [4.644, 1.176, 19.563], [6.171, 6.2, 17.77], [4.791, 3.848, 19.306], [4.032, 4.17, 15.192], [6.427, 10.303, 19.599], [7.914, 2.11, 17.329], [9.84, 10.156, 19.765]]}, "structure_after_r2SCAN": {"cell_angstrom": [10.5, 10.5, 30.0], "elements": "O Si O O O O Si O O O Si O O Si O O Si Si Si O O Si O O O Si Si O Si O O O Si O O Si Si O O Si O Si O Si O O O O Si Si O O Si O O Si O O Si O O O O O O O Si O O O Si O O O Hf O O O O O Hf O O Hf O O Hf O O O Hf O O O Hf O O O Hf O Hf O O O O O O O O O O O Hf O O Hf Hf Hf O O Hf O O Hf Hf Hf Hf Hf Hf Hf O O O Hf Hf Hf O O O O O O Hf O O O O O Nb Nb Sc O O O O O Nb Sc O O O O Sc O O O O O O Nb O Nb Nb O O O O Sc Sc Sc", "tags": "010010001011001101110100101100110100100110001000000100100001011101101111112212221112112212212112212111222112122222112122222121222111111121111212111111111111111111111111111111111111", "positions_angstrom": [[7.891, 5.193, 6.14], [9.398, 1.762, 10.108], [6.822, 0.282, 7.87], [1.609, 0.13, 7.82], [2.8, 10.018, 11.051], [0.536, 1.276, 5.699], [8.693, 3.921, 6.804], [8.406, 7.182, 7.841], [1.115, 7.611, 14.267], [0.491, 7.145, 7.734], [8.962, 4.599, 9.918], [7.834, 1.77, 9.672], [2.058, 3.404, 5.19], [9.74, 7.282, 8.78], [7.47, 4.705, 10.55], [6.92, 8.82, 9.755], [4.563, 2.6, 8.078], [1.466, 8.88, 13.322], [3.376, 4.848, 11.623], [5.011, 4.982, 11.689], [5.439, 8.671, 7.573], [9.664, 9.385, 11.186], [3.94, 5.146, 5.051], [1.858, 6.798, 5.46], [3.006, 5.354, 10.072], [4.308, 0.776, 5.75], [6.145, 5.585, 10.716], [0.398, 8.883, 12.102], [6.03, 9.64, 8.724], [7.02, 7.79, 5.667], [5.35, 9.592, 14.27], [3.179, 3.294, 12.163], [7.302, 1.797, 8.136], [9.77, 8.631, 9.725], [4.41, 7.724, 5.305], [0.564, 7.515, 6.137], [6.835, 8.462, 11.313], [9.622, 7.086, 5.509], [4.414, 2.258, 5.001], [3.924, 9.19, 10.385], [4.211, 0.872, 12.814], [1.221, 1.483, 8.622], [6.127, 2.892, 8.176], [3.434, 6.524, 5.787], [2.626, 5.685, 12.804], [3.928, 3.719, 7.124], [5.436, 10.142, 5.392], [4.317, 1.161, 7.342], [8.194, 6.815, 6.261], [3.628, 3.622, 5.535], [8.135, 2.38, 6.852], [8.498, 8.375, 16.701], [0.884, 2.815, 6.119], [3.536, 6.479, 7.397], [10.08, 1.42, 8.687], [1.424, 10.497, 6.198], [8.848, 4.271, 8.365], [2.868, 0.084, 5.462], [5.616, 8.594, 5.956], [9.716, 6.055, 9.897], [0.703, 9.109, 5.88], [6.655, 6.909, 11.522], [1.552, 1.7, 10.145], [4.789, 10.255, 9.536], [10.112, 3.799, 6.031], [4.04, 2.592, 9.567], [3.862, 6.309, 9.006], [1.507, 2.741, 7.635], [5.436, 5.933, 9.28], [9.634, 0.508, 11.122], [4.346, 9.769, 13.027], [3.675, 7.797, 9.697], [3.903, 1.323, 15.574], [5.31, 6.443, 21.137], [8.89, 0.96, 23.418], [7.142, 10.344, 23.131], [5.402, 3.513, 17.036], [5.39, 10.022, 24.943], [7.141, 7.621, 22.939], [7.137, 2.371, 22.932], [8.885, 5.215, 19.478], [3.27, 9.361, 16.226], [3.251, 6.483, 19.174], [3.639, 8.875, 24.52], [8.874, 1.232, 21.309], [2.016, 3.919, 17.64], [0.138, 8.877, 24.524], [0.138, 5.098, 23.134], [5.7, 8.606, 16.946], [3.639, 10.345, 23.129], [7.138, 3.622, 24.518], [3.109, 8.728, 13.158], [7.14, 5.096, 23.132], [5.497, 3.774, 21.065], [-0.11, 7.676, 17.412], [1.89, 2.33, 24.888], [1.894, 7.581, 24.896], [3.932, 6.566, 15.477], [5.389, 6.21, 23.423], [0.382, 6.346, 19.256], [0.06, 2.495, 20.779], [1.873, 1.289, 21.288], [3.637, 5.097, 23.132], [5.386, 7.582, 24.891], [5.388, 2.33, 24.886], [7.139, 9.381, 19.356], [8.933, 8.955, 21.148], [3.635, 7.622, 22.936], [1.882, 6.494, 21.336], [3.637, 2.371, 22.932], [8.885, 2.328, 24.891], [0.138, 10.346, 23.131], [1.888, 0.96, 23.417], [0.136, 7.624, 22.942], [7.15, 4.105, 19.166], [7.103, 8.004, 20.827], [7.14, 8.874, 24.522], [3.678, 7.626, 17.308], [1.888, 10.023, 24.944], [0.135, 2.373, 22.934], [3.638, 3.622, 24.518], [8.891, 10.021, 24.947], [8.886, 7.579, 24.9], [0.162, 7.765, 20.838], [8.888, 6.212, 23.426], [5.445, 5.226, 19.519], [0.137, 3.624, 24.52], [5.391, 0.959, 23.416], [1.888, 6.212, 23.424], [7.203, 2.62, 20.805], [0.13, 1.04, 19.402], [8.942, 3.746, 20.968], [7.126, 6.69, 19.201], [2.107, 5.943, 14.72], [3.516, 7.827, 20.789], [3.765, 2.69, 20.92], [5.388, 4.77, 24.946], [1.415, 10.347, 14.058], [5.485, 1.258, 21.246], [8.92, 6.425, 21.144], [0.509, 4.812, 15.484], [8.888, 4.769, 24.948], [1.96, 10.599, 19.561], [1.887, 4.77, 24.948], [0.504, 9.455, 16.526], [5.26, 8.951, 21.031], [1.8, 3.785, 20.737], [0.851, 1.968, 15.84], [5.13, 4.916, 15.712], [7.204, 7.158, 17.132], [3.695, 2.272, 17.521], [8.869, 3.054, 16.831], [7.425, 1.452, 19.159], [-0.097, 8.857, 19.029], [8.211, 9.002, 11.937], [6.895, 0.816, 15.853], [0.175, 3.442, 16.679], [3.256, 1.581, 10.985], [2.178, 0.882, 17.672], [5.23, 9.063, 11.708], [1.753, 6.968, 16.921], [5.232, 0.88, 17.735], [4.11, 2.671, 13.94], [9.677, 3.308, 10.64], [5.719, 3.82, 14.364], [-0.038, 3.888, 18.91], [1.815, 9.036, 20.918], [6.799, 6.118, 15.662], [3.567, 9.081, 19.014], [1.764, 0.078, 15.934], [8.956, 6.102, 17.572], [1.883, 4.937, 19.229], [5.361, 10.355, 16.03], [3.632, 1.324, 19.518], [5.203, 6.11, 17.623], [3.792, 4.001, 19.277], [3.352, 4.143, 15.183], [5.401, 10.437, 19.61], [7.063, 2.248, 17.322], [8.884, 10.373, 19.707]]}, "run_times": ["melt and quench of 2 cells with the learned potential PET-MAD, 64 runs (180 atoms): 2,268 to 5,567 s each on 4 vCPUs (AMD EPYC, Intel Xeon).", "r²SCAN relaxation, 128 runs (180 atoms): 93 to 1,139 s each on 16 vCPUs (AMD EPYC, Intel Xeon).", "HSE06 single point, 4 runs (180 atoms): 490 to 1,133 s each on 16 vCPUs (AMD EPYC, Intel Xeon)."]}